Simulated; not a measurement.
{"series": "β-Hydride elimination from NMe2 in Si(NMe2)3Z, in the gas", "what_changes": "the ligand Z, which stays", "about": "These values are gathered from the members' own records, and the series may have further members that aren't given here. A pair of members is compared in the methods that have both. The methods disagree on it if two put it in opposite orders, each by more than any stated margin, and it's otherwise too close to tell if one is within that margin. Signs are counted likewise. A percentage is null where the mean size is within the margin. Agreement between methods doesn't show that they're right.", "quantities": [{"quantity": "the reaction's enthalpy at 298 K, in kJ/mol", "methods_and_checks": ["Single points, in Gaussian bases, on PBE0-D3(BJ) structures, with shared vibrational and spin–orbit terms. CCSD(T) is in a triple-zeta basis, with MP2's correction to quadruple zeta. A member may never have been made. The check that follows covers only the members that are marked as within it. On 16 measured enthalpies of reductive elimination (of H2, CH4, SiH4 or a halogen, mostly from groups 13 and 14), ωB97M-V is off by a mean of 11 kJ/mol (3.7%), and passes the marks that were set beforehand."], "members": [{"member": "SiH(NMe2)3 (Z = H)", "ωB97M-V": 166.4, "PBE0-D3(BJ)": 172.3, "r²SCAN-D4": 165.6, "ωB97M(2)": 164.5, "CCSD(T)": 161.0}, {"member": "SiMe(NMe2)3 (Z = Me)", "ωB97M-V": 165.4, "PBE0-D3(BJ)": 170.2, "r²SCAN-D4": 163.3, "ωB97M(2)": 162.7, "CCSD(T)": 159.7}, {"member": "Si(NMe2)4 (Z = NMe2, dimethylamido)", "ωB97M-V": 167.6, "PBE0-D3(BJ)": 172.3, "r²SCAN-D4": 165.7, "ωB97M(2)": 164.2, "CCSD(T)": 161.2}], "agreement": {"margin": 4.0, "all methods": {"on_each_member's_sign": {"agree": 3, "disagree": 0}, "on_each_pair's_order": {"agree": 0, "disagree": 0, "too_close_to_tell": 3}}, "PBE0-D3(BJ) against ωB97M-V": {"on_each_member's_sign": {"agree": 3, "disagree": 0}, "on_each_pair's_order": {"agree": 0, "disagree": 0, "too_close_to_tell": 3}, "mean_difference": 5.13, "mean_absolute_difference_as_percent_of_the_mean_size": 3.1, "mean_absolute_difference_in_changes_between_members_as_percent_of_their_mean_size": null}, "r²SCAN-D4 against ωB97M-V": {"on_each_member's_sign": {"agree": 3, "disagree": 0}, "on_each_pair's_order": {"agree": 0, "disagree": 0, "too_close_to_tell": 3}, "mean_difference": -1.6, "mean_absolute_difference_as_percent_of_the_mean_size": 1.0, "mean_absolute_difference_in_changes_between_members_as_percent_of_their_mean_size": null}, "ωB97M(2) against ωB97M-V": {"on_each_member's_sign": {"agree": 3, "disagree": 0}, "on_each_pair's_order": {"agree": 0, "disagree": 0, "too_close_to_tell": 3}, "mean_difference": -2.67, "mean_absolute_difference_as_percent_of_the_mean_size": 1.6, "mean_absolute_difference_in_changes_between_members_as_percent_of_their_mean_size": null}, "CCSD(T) against ωB97M-V": {"on_each_member's_sign": {"agree": 3, "disagree": 0}, "on_each_pair's_order": {"agree": 0, "disagree": 0, "too_close_to_tell": 3}, "mean_difference": -5.83, "mean_absolute_difference_as_percent_of_the_mean_size": 3.5, "mean_absolute_difference_in_changes_between_members_as_percent_of_their_mean_size": null}}}, {"quantity": "the saddle point's enthalpy over the separate reactants at 298 K, in kJ/mol", "methods_and_checks": ["Single points, in Gaussian bases, on PBE0-D3(BJ) structures, with shared vibrational and spin–orbit terms. CCSD(T) is in a triple-zeta basis, with MP2's correction to quadruple zeta. A member may never have been made. The check that follows covers only the members that are marked as within it. A check on 9 measured activation energies (of β-hydride elimination from alkyls of B, Al and Ga, and of the decay of SiH4, Si2H6 and GeH4) missed its marks, as only 5 gave a saddle in PBE0. With ωB97M-V added for such saddles, 9 of the same cases give one, and ωB97M-V is off by a mean of 10 kJ/mol (6.3%), and most on Si2H6, whose saddle lies under its products. Its changes between like molecules are 83% off, and too few are clear for a verdict."], "members": [{"member": "SiH(NMe2)3 (Z = H)", "ωB97M-V": 312.9, "PBE0-D3(BJ)": 303.7, "r²SCAN-D4": 294.8, "ωB97M(2)": 313.4, "CCSD(T)": 311.9}, {"member": "SiMe(NMe2)3 (Z = Me)", "ωB97M-V": 332.2, "PBE0-D3(BJ)": 323.0, "r²SCAN-D4": 312.9, "ωB97M(2)": 334.8, "CCSD(T)": 334.6}, {"member": "Si(NMe2)4 (Z = NMe2, dimethylamido)", "ωB97M-V": 333.8, "PBE0-D3(BJ)": 324.2, "r²SCAN-D4": 314.7, "ωB97M(2)": 335.3, "CCSD(T)": 334.8}], "agreement": {"margin": 4.0, "all methods": {"on_each_member's_sign": {"agree": 3, "disagree": 0}, "on_each_pair's_order": {"agree": 2, "disagree": 0, "too_close_to_tell": 1}}, "PBE0-D3(BJ) against ωB97M-V": {"on_each_member's_sign": {"agree": 3, "disagree": 0}, "on_each_pair's_order": {"agree": 2, "disagree": 0, "too_close_to_tell": 1}, "mean_difference": -9.33, "mean_absolute_difference_as_percent_of_the_mean_size": 2.9, "mean_absolute_difference_in_changes_between_members_as_percent_of_their_mean_size": 1.9}, "r²SCAN-D4 against ωB97M-V": {"on_each_member's_sign": {"agree": 3, "disagree": 0}, "on_each_pair's_order": {"agree": 2, "disagree": 0, "too_close_to_tell": 1}, "mean_difference": -18.8, "mean_absolute_difference_as_percent_of_the_mean_size": 5.8, "mean_absolute_difference_in_changes_between_members_as_percent_of_their_mean_size": 5.7}, "ωB97M(2) against ωB97M-V": {"on_each_member's_sign": {"agree": 3, "disagree": 0}, "on_each_pair's_order": {"agree": 2, "disagree": 0, "too_close_to_tell": 1}, "mean_difference": 1.53, "mean_absolute_difference_as_percent_of_the_mean_size": 0.5, "mean_absolute_difference_in_changes_between_members_as_percent_of_their_mean_size": 10.0}, "CCSD(T) against ωB97M-V": {"on_each_member's_sign": {"agree": 3, "disagree": 0}, "on_each_pair's_order": {"agree": 2, "disagree": 0, "too_close_to_tell": 1}, "mean_difference": 0.8, "mean_absolute_difference_as_percent_of_the_mean_size": 0.4, "mean_absolute_difference_in_changes_between_members_as_percent_of_their_mean_size": 16.3}}}]}